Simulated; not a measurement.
{"title": "On bare α-MoO₃(010), POCl₃ hands one Cl to one Mo atom, while the rest of it bonds to an O atom", "sort": "barrier of a ligand's transfer to an oxide", "process": "A model of a step in thermal atomic layer etching. Materials and reagents are varied systematically, so this pair needn't be a known or workable etch.", "equation": "O* + POCl₃ → O–POCl₂* + Cl*", "notation": "A star marks what is bound to the surface. Each gas is the one written molecule, though some would condense or form dimers, as those of Al and Ga do strongly.", "surface": "bare α-MoO₃(010). The reacting atom is one of the top Mo atoms, chosen for its low coordination. It starts with 6 O as neighbours. Only paths that hand the ligand to that atom were searched.", "series": [{"series": "On oxides, POCl₃ hands one Cl to a metal atom, while the rest of it bonds to an O atom", "what_changes": "the surface", "here": "bare α-MoO₃(010)"}, {"series": "On bare α-MoO₃(010), a reagent hands one Cl to one Mo atom, while the rest of it bonds to an O atom", "what_changes": "the reagent", "here": "POCl₃"}], "method": {"slab": "The slab was cut from the bulk crystal, with one double layer of octahedra, of which the lower Mo and two in three of their O are held. For this record DFT relaxed all but the 27 held atoms of the slab's 72 (Mo₁₈O₅₄), in a periodic cell of 11.04 by 11.71 Å at 90° (1.29 nm²) that is 25 Å high.", "dft": "Plane-wave PAW DFT, with a cutoff of 540 eV (around which the plane waves fade out), the Γ point alone, Gaussian smearing of 0.02 eV and a dipole correction. Each gas is one molecule in a box, at the same cutoff. Structures were converged on r²SCAN+rVV10's own forces, to 0.03 eV/Å unless a doubt says otherwise, by our optimiser, in which a learned potential only chooses the next point. Each energy is then a single point with a search for lower electronic states, magnetic ones included. The values in HSE06-D3(BJ), rev-vdW-DF2, RPBE and ωB97M-V are such single points on r²SCAN+rVV10's structures, and not those methods' own minima or saddles. RPBE has no dispersion term, so can put a state that dispersion binds, as it does a large adsorbed molecule, far too high.", "search": "Paths were searched with the potential PET-MAD (PET-MAD-S 1.6, learned from r²SCAN without spin), with D3(BJ) added. From 24 choices of reacting atoms it relaxed 224 poses with the bonds half made, tried to climb from 44 of them to saddles, and drove the bonds from 20 other starts, and found 10 paths, repeats included. The choices were of these sorts: P goes to a terminal O of the same Mo atom; P goes to a bridging O of the same Mo atom; P goes to a terminal O that isn't bonded to that Mo atom; P goes to a bridging O that isn't bonded to that Mo atom. 2 of the lowest paths were then tried in DFT. The record gives one that runs downhill from the gas if there is one, and otherwise the lowest, preferring those without side reactions. Each saddle has a negative curvature in DFT, and was followed down on both sides. A lower path, or another reaction altogether, may exist. Any barrier between the gas and the path's start wasn't searched for in DFT.", "zero_point_terms": "They are harmonic, from the vibrations of 12 atoms at and around the reacting bonds, with all the others held.", "warnings": "The optimiser's points go through the program's interface for dynamics, which can warn of a trajectory's energy whenever the search jumps to an unrelated structure. A real change of electronic state at a given structure shows against its single point, and is then listed as a doubt."}, "known_errors": ["This sort of step hasn't been checked against measurements on surfaces.", "A search with twice the effort and another seed led DFT to a highest saddle or a product over 0.1 eV lower in 8 of 28 repeated cases (by up to 1.19 eV), and to another sort of outcome in 3. On bare oxides alone, it found a lower one in 4 of 7. A finer k-mesh changed 14 cases' energies by 0.003 eV on average (0.4% of their mean size), and by at most 0.01.", "Molecules and crystals passed our check of the changes between like cases, against measured or tabulated enthalpies, which include the vibrations that these energies lack. r²SCAN+rVV10's mean errors, with their shares of the enthalpies' mean size, were 0.17 eV (5%) for 19 sublimations of halides, 0.10 eV (9%) for 13 gaseous dimers and adducts, 0.31 eV (33%) for 9 gas reactions that each exchange two to four F for Cl (half of it from InF₃ alone) and 0.33 eV (35%) for 4 reactions that form gaseous acetylacetonates. In the first two groups its values mostly lie above the enthalpies. On r²SCAN+rVV10's structures the four shares were 4, 8, 50 and 52% in HSE06-D3(BJ); 11, 10, 39 and 46% in rev-vdW-DF2; 43, 42, 41 and 53% in RPBE; 4, 5, 35 and 24% in ωB97M-V.", "Energies are electronic ones, extrapolated to no smearing, with no zero-point, thermal or entropy terms and no spin–orbit coupling. They hold for this slab and coverage, and the slab's size wasn't varied for this case.", "Products in which the halogen has also taken the site of one of the surface's O weren't sought, so the series leave out the few that turned up. "], "doubts": ["The face's indices are those of the setting Pbnm. The slab is one sheet, which is too thin for a step that removes Mo."], "reacting_bonds": {"site_and_mechanism": "P goes to a terminal O of the same Mo atom", "bonds_to_form": ["Cl75–Mo55", "P73–O64"], "bonds_to_break": ["P73–Cl75"], "bonds_free_to_break_or_stay": ["O64–Mo55"]}, "outcome": "One saddle was found on the path.", "values": [{"quantity": "barrier", "definition": "The energy of the saddle less that of the path's start.", "eV": {"r²SCAN+rVV10": 2.15, "HSE06-D3(BJ)": 2.37, "rev-vdW-DF2": 2.06, "RPBE": 2.67, "ωB97M-V": 2.47}, "agreement": "The slab's 4 methods with dispersion span 0.41 eV, or 19% of r²SCAN+rVV10's value.", "zero_point_term_to_add_eV": {"r²SCAN+rVV10": -0.02}}, {"quantity": "saddle's energy from the gas", "definition": "The energy of the saddle less that of the reactants apart. It's negative where the saddle lies below the gas's level.", "eV": {"r²SCAN+rVV10": 1.62, "HSE06-D3(BJ)": 1.82, "rev-vdW-DF2": 1.69, "RPBE": 3.01, "ωB97M-V": 1.92}, "agreement": "The slab's 4 methods with dispersion agree on the sign, and span 0.30 eV, or 19% of r²SCAN+rVV10's value. RPBE, without dispersion, has the same sign as r²SCAN+rVV10.", "zero_point_term_to_add_eV": {"r²SCAN+rVV10": 0.01}}, {"quantity": "reverse barrier", "definition": "The energy of the saddle less that of the path's end.", "eV": {"r²SCAN+rVV10": 1.44, "HSE06-D3(BJ)": 1.64, "rev-vdW-DF2": 1.32, "RPBE": 1.45, "ωB97M-V": 1.53}, "agreement": "The slab's 4 methods with dispersion span 0.32 eV, or 22% of r²SCAN+rVV10's value.", "zero_point_term_to_add_eV": {"r²SCAN+rVV10": -0.03}}, {"quantity": "largest rise", "definition": "Each method's own largest rise from one state to a later one, between the reactants and the products, among the states that it calculated. In r²SCAN+rVV10 it's from the path's start to the saddle.", "eV": {"r²SCAN+rVV10": 2.15, "HSE06-D3(BJ)": 2.37, "rev-vdW-DF2": 2.06, "RPBE": 3.01, "ωB97M-V": 2.47}, "agreement": "The slab's 4 methods with dispersion span 0.41 eV, or 19% of r²SCAN+rVV10's value.", "zero_point_term_to_add_eV": {"r²SCAN+rVV10": -0.02}}, {"quantity": "adsorption energy", "definition": "The energy of the path's start less that of the reactants apart. It's negative where the gas binds, before it reacts. Only places near the reacting sites were searched.", "eV": {"r²SCAN+rVV10": -0.52, "HSE06-D3(BJ)": -0.54, "rev-vdW-DF2": -0.38, "RPBE": 0.35, "ωB97M-V": -0.55}, "agreement": "The slab's 4 methods with dispersion agree on the sign, and span 0.17 eV, or 33% of r²SCAN+rVV10's value. RPBE, without dispersion, has the opposite sign to r²SCAN+rVV10.", "zero_point_term_to_add_eV": {"r²SCAN+rVV10": 0.02}}, {"quantity": "reaction energy", "definition": "The energy of the path's end less that of the reactants apart. It's negative where the step releases energy. The product is the minimum in which this path ends, and may not be the lowest.", "eV": {"r²SCAN+rVV10": 0.18, "HSE06-D3(BJ)": 0.19, "rev-vdW-DF2": 0.37, "RPBE": 1.56, "ωB97M-V": 0.39}, "agreement": "The slab's 4 methods with dispersion agree on the sign, and span 0.21 eV, or 117% of r²SCAN+rVV10's value. RPBE, without dispersion, has the same sign as r²SCAN+rVV10.", "zero_point_term_to_add_eV": {"r²SCAN+rVV10": 0.03}}], "rate_constants": {"about": "log₁₀ of rates in s⁻¹ over one saddle at one site, by harmonic transition-state theory. Each takes its method's energies, and r²SCAN+rVV10's quantum vibrations of the atoms that the zero-point terms cover, with those under 50 cm⁻¹ raised to that. The spread is that of the methods with dispersion. It isn't the whole error, since tunnelling, other paths, anharmonic motion and the other atoms' entropy are left out. None is given where a barrier is too low for the theory, or from a molecule that the method binds by under 3kT. They haven't been checked against measurements, and aren't rates of growth or etching.", "tables": [{"of": "From the gas over the saddle. It's for a free site and an ideal gas at 1 Torr, and holds while adsorbed molecules mostly desorb again. None is given where they would mostly fill the site.", "rates": [{"celsius": 150, "log10_per_second": {"r²SCAN+rVV10": -19.8, "HSE06-D3(BJ)": -22.2, "rev-vdW-DF2": -20.5, "RPBE": -36.3, "ωB97M-V": -23.3}, "spread_in_decades": 3.5}, {"celsius": 250, "log10_per_second": {"r²SCAN+rVV10": -15.9, "HSE06-D3(BJ)": -17.9, "rev-vdW-DF2": -16.6, "RPBE": -29.3, "ωB97M-V": -18.8}, "spread_in_decades": 2.9}, {"celsius": 350, "log10_per_second": {"r²SCAN+rVV10": -13.3, "HSE06-D3(BJ)": -14.9, "rev-vdW-DF2": -13.8, "RPBE": -24.5, "ωB97M-V": -15.7}, "spread_in_decades": 2.4}]}, {"of": "From the path's start over the saddle. The molecule can desorb instead, so this doesn't rank gases by how readily they react.", "rates": [{"celsius": 150, "log10_per_second": {"r²SCAN+rVV10": -13.6, "HSE06-D3(BJ)": -16.2, "rev-vdW-DF2": -12.6, "RPBE": null, "ωB97M-V": -17.5}, "spread_in_decades": 4.9}, {"celsius": 250, "log10_per_second": {"r²SCAN+rVV10": -8.7, "HSE06-D3(BJ)": -10.8, "rev-vdW-DF2": -7.9, "RPBE": null, "ωB97M-V": -11.9}, "spread_in_decades": 4.0}, {"celsius": 350, "log10_per_second": {"r²SCAN+rVV10": -5.4, "HSE06-D3(BJ)": -7.2, "rev-vdW-DF2": -4.8, "RPBE": null, "ωB97M-V": -8.1}, "spread_in_decades": 3.3}]}, {"of": "Backwards from the path's end over the saddle.", "rates": [{"celsius": 150, "log10_per_second": {"r²SCAN+rVV10": -4.6, "HSE06-D3(BJ)": -6.9, "rev-vdW-DF2": -3.1, "RPBE": -4.7, "ωB97M-V": -5.7}, "spread_in_decades": 3.8}, {"celsius": 250, "log10_per_second": {"r²SCAN+rVV10": -1.4, "HSE06-D3(BJ)": -3.2, "rev-vdW-DF2": -0.2, "RPBE": -1.5, "ωB97M-V": -2.2}, "spread_in_decades": 3.0}, {"celsius": 350, "log10_per_second": {"r²SCAN+rVV10": 0.8, "HSE06-D3(BJ)": -0.7, "rev-vdW-DF2": 1.8, "RPBE": 0.8, "ωB97M-V": 0.1}, "spread_in_decades": 2.5}]}]}, "notes": ["Where two minima follow each other on the path, the saddle between them wasn't located. They can differ in conformation or in bonding.", "A separate search over sites and conformers found no product of this equation alone that lies more than 0.05 eV below this path's.", "HSE06-D3(BJ)'s values are less sure, since the program warned of the surface before the step, the path's start, the saddle and the path's end (dispersion reference change).", "D3's coefficients for Mo switch near these structures, by a step of about 0.16 eV for each such atom, so HSE06-D3(BJ)'s values, and any that build on them, are less sure."], "states": {"about": "All of these are r²SCAN+rVV10's, unless a key names another method. An atom's number is its place in the cell, and a bonded neighbour is any atom within about 1.3 times the sum of the covalent radii, which at a saddle can be a mere contact. Energies count from the surface before the step, with any arriving gas far away. An imaginary wavenumber is from DFT's curvature along a direction that the optimiser's model gave, so its size is a lower limit. Stiff vibrations are the harmonic ones above 1300 cm⁻¹, of the atoms around the reacting bonds alone. A slab's gap and edges are those of the whole thin slab at its k-points, surface states and underside included, so they aren't the material's own. Where a molecule has no bound empty level, its LUMO is a state of its box. The dipole is the whole cell's, and is positive where its positive end is on top.", "in_order": [{"state": "the surface before the step", "is": "a minimum", "lengths_Å": {"O64–Mo55": 1.67}, "bonded_neighbours_Å": {"Mo55": "O64 1.67, O46 1.75, O37 1.93, O43 1.94, O48 2.18, O28 2.40", "O64": "Mo55 1.67"}, "bader_charges_e": {"Mo55": 2.8, "O64": -0.71}, "gap_eV": {"r²SCAN+rVV10": 2.68, "HSE06-D3(BJ)": 3.66}, "band_edges_from_the_vacuum_eV": {"r²SCAN+rVV10": {"highest_filled": -9.24, "lowest_empty": -6.57}, "HSE06-D3(BJ)": {"highest_filled": -9.99, "lowest_empty": -6.33}}, "dipole_e_Å": 0.03}, {"state": "the arriving gas", "is": "a molecule of POCl₃", "lengths_Å": {"P73–Cl75": 2.0}, "stiff_vibrations_per_cm": [1323], "bonded_neighbours_Å": {"P73": "O74 1.45, Cl77 2.00, Cl76 2.00, Cl75 2.00", "Cl75": "P73 2.00"}, "bader_charges_e": {"P73": 3.2, "Cl75": -0.59}, "homo_lumo_gap_eV": {"r²SCAN+rVV10": 5.55, "HSE06-D3(BJ)": 6.64}}, {"state": "the path's start", "is": "a minimum", "energy_eV": -0.52, "lengths_Å": {"Cl75–Mo55": 4.55, "P73–O64": 3.21, "P73–Cl75": 2.0, "O64–Mo55": 1.67}, "bonded_neighbours_Å": {"Mo55": "O64 1.67, O46 1.75, O37 1.93, O43 1.94, O48 2.20, O28 2.39", "O64": "Mo55 1.67", "P73": "O74 1.46, Cl77 2.00, Cl76 2.00, Cl75 2.00", "Cl75": "P73 2.00"}, "bader_charges_e": {"Mo55": 2.81, "O64": -0.72, "P73": 3.22, "Cl75": -0.58, "sum over the atoms from the gas": 0.03}, "gap_eV": {"r²SCAN+rVV10": 2.44, "HSE06-D3(BJ)": 3.43}, "dipole_e_Å": 0.52}, {"state": "the saddle", "is": "a saddle", "energy_eV": 1.62, "lengths_Å": {"Cl75–Mo55": 2.63, "P73–O64": 1.8, "P73–Cl75": 2.34, "O64–Mo55": 1.82}, "angles_deg": {"P73–Cl75–Mo55": 80, "O64–Mo55–Cl75": 67, "Cl75–P73–O64": 74, "Mo55–O64–P73": 124}, "imaginary_wavenumber_per_cm": 140, "bonded_neighbours_Å": {"Mo55": "O46 1.72, O64 1.82, O43 1.90, O37 2.03, O48 2.15, O28 2.35, Cl75 2.63", "O64": "P73 1.80, Mo55 1.82", "P73": "O74 1.47, O64 1.80, Cl77 2.03, Cl76 2.07, Cl75 2.34", "Cl75": "P73 2.34, Mo55 2.63"}, "bader_charges_e": {"Mo55": 2.79, "O64": -1.07, "P73": 3.05, "Cl75": -0.43, "sum over the atoms from the gas": 0.16}, "gap_eV": {"r²SCAN+rVV10": 1.45, "HSE06-D3(BJ)": 2.37}, "dipole_e_Å": 0.04}, {"state": "intermediate 1", "is": "a minimum", "energy_eV": 0.22, "lengths_Å": {"Cl75–Mo55": 2.32, "P73–O64": 1.59, "P73–Cl75": 3.13, "O64–Mo55": 1.94}}, {"state": "the path's end", "is": "a minimum", "energy_eV": 0.18, "lengths_Å": {"Cl75–Mo55": 2.32, "P73–O64": 1.57, "P73–Cl75": 3.43, "O64–Mo55": 1.93}, "stiff_vibrations_per_cm": [1309], "bonded_neighbours_Å": {"Mo55": "O46 1.71, O43 1.87, O64 1.93, O37 2.12, O48 2.15, Cl75 2.32", "O64": "P73 1.57, Mo55 1.93", "P73": "O74 1.45, O64 1.57, Cl76 2.00, Cl77 2.00", "Cl75": "Mo55 2.32"}, "bader_charges_e": {"Mo55": 2.76, "O64": -1.35, "P73": 3.45, "Cl75": -0.41, "sum over the atoms from the gas": 0.42}, "gap_eV": {"r²SCAN+rVV10": 1.83, "HSE06-D3(BJ)": 2.75}, "dipole_e_Å": 0.1}]}, "structures": {"about": "Positions in Å of the reacting groups and the atoms that hold them, with the vacuum along +z. The minima and saddles are r²SCAN+rVV10's. The slab is periodic in its plane, so two bonded atoms may be printed a cell apart.", "the path's start": "O28 0.92 0.00 8.19; O37 2.75 0.00 10.09; O43 -0.93 -0.02 10.01; O46 0.88 2.02 10.38; O48 0.91 -1.90 10.28; Mo55 0.90 0.28 10.57; O64 0.80 0.03 12.21; P73 2.43 1.96 14.19; O74 2.71 2.06 12.76; Cl75 0.51 2.13 14.70; Cl76 3.35 3.35 15.29; Cl77 2.99 0.22 15.01", "the saddle": "O28 0.90 0.00 8.26; O37 2.76 -0.01 9.93; O43 -0.94 -0.05 10.10; O46 1.01 1.95 10.27; O48 0.92 -1.86 10.31; Mo55 0.87 0.27 10.59; O64 1.66 -0.10 12.18; P73 1.72 1.03 13.57; O74 2.66 2.00 13.00; Cl75 -0.42 1.27 12.66; Cl76 0.89 1.98 15.22; Cl77 2.37 -0.56 14.65", "the path's end": "O28 0.90 -0.01 8.14; O37 2.73 -0.01 10.01; O43 -0.92 -0.02 10.13; O46 1.07 1.87 10.27; O48 0.88 -1.81 10.30; Mo55 0.79 0.27 10.81; O64 1.80 -0.44 12.30; P73 2.07 -0.93 13.77; O74 3.10 -1.96 13.84; Cl75 -0.36 1.19 12.60; Cl76 2.49 0.75 14.76; Cl77 0.30 -1.51 14.50"}, "run_times": ["search for a molecule's low forms with the learned potential OrbMol-v2 (5 atoms): 13 s on 8 vCPUs (AMD EPYC).", "search for the step's paths with the learned potential PET-MAD and D3(BJ) (77 atoms): 3,753 s on 16 vCPUs (AMD EPYC).", "r²SCAN+rVV10 relaxation, with the learned potential PET-MAD choosing the steps, 10 runs (72 to 77 atoms): 47 to 442 s each on 16 vCPUs (AMD EPYC, Intel Xeon).", "r²SCAN+rVV10 single point, with a search for lower electronic states, 14 runs (72 to 77 atoms): 67 to 164 s each on 16 vCPUs (AMD EPYC, AMD EPYC 9755, Intel Xeon, Intel Xeon 6975P-C).", "r²SCAN+rVV10 relaxation of a molecule in the DFT code, with the learned potential PET-MAD choosing the steps (5 atoms): 35 s on 8 vCPUs (Intel Xeon).", "r²SCAN+rVV10 single point of a molecule in the DFT code, with a search for lower electronic states (5 atoms): 41 s on 8 vCPUs (Intel Xeon).", "r²SCAN+rVV10 search for saddles and their ends in the DFT code, with the learned potential PET-MAD choosing the steps (77 atoms): 5,504 s on 16 vCPUs (AMD EPYC).", "search for the lowest product with the learned potential PET-MAD and D3(BJ) (77 atoms): 313 s on 16 vCPUs (Intel Xeon).", "rev-vdW-DF2 single point of a molecule in the DFT code, with a search for lower electronic states (5 atoms): 26 s on 8 vCPUs (Intel Xeon).", "RPBE single point of a molecule in the DFT code, with a search for lower electronic states (5 atoms): 32 s on 8 vCPUs (Intel Xeon).", "HSE06-D3(BJ) single point of a molecule in the DFT code, with a search for lower electronic states (5 atoms): 28 s on 8 vCPUs (Intel Xeon).", "ωB97M-V single point of a molecule in the DFT code, with a search for lower electronic states (5 atoms): 94 s on 8 vCPUs (Intel Xeon).", "rev-vdW-DF2 single point, with a search for lower electronic states (72 atoms): 39 s on 16 vCPUs (AMD EPYC).", "RPBE single point, with a search for lower electronic states (72 atoms): 32 s on 16 vCPUs (AMD EPYC).", "HSE06-D3(BJ) single point, with a search for lower electronic states (72 atoms): 13 s on one H200.", "ωB97M-V single point, with a search for lower electronic states (72 atoms): 22 s on one H200.", "rev-vdW-DF2 single points on 3 structures in the DFT code, with a search for lower electronic states (77 atoms): 157 s on 16 vCPUs (Intel Xeon).", "RPBE single points on 3 structures in the DFT code, with a search for lower electronic states (77 atoms): 287 s on 16 vCPUs (Intel Xeon).", "HSE06-D3(BJ) single points on 3 structures in the DFT code, with a search for lower electronic states (77 atoms): 43 s on one H100.", "ωB97M-V single points on 3 structures in the DFT code, with a search for lower electronic states (77 atoms): 92 s on one H100.", "r²SCAN+rVV10 force constants by finite differences in the DFT code, 4 runs (72 to 77 atoms): 238 to 701 s each on 16 vCPUs (AMD EPYC, Intel Xeon).", "r²SCAN+rVV10 force constants by finite differences in the DFT code (5 atoms): 299 s on 8 vCPUs (Intel Xeon)."]}